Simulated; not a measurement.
{"formula": "EuS", "space_group": "Fm-3m", "property": "the elastic constants, and the bulk, shear and Young's moduli", "method": {"name": "small strains, starting from the crystal as relaxed in optB88-vdW", "program": "VASP 6.6.1", "run_in": "optB88-vdW", "as_run": ["VASP strained the relaxed crystal, in optB88-vdW."], "in_general": "The cell is strained slightly along each independent direction, its atoms are relaxed, and the elastic constants are read from the stresses, in the ground state's own method and magnetic order. The moduli are Hill's means for a dense polycrystal at 0 K. They say how a perfect crystal gives at first, and nothing of when it yields or breaks. Our DFT code, VASP or ABINIT gives the forces and stresses, and our own scripts fit the constants to them. Outside our DFT code they also relax the atoms, and they correct VASP's stress for its cutoff.", "caveats": ["The ground state's runs didn't search the filling of the open d or f shell, so a state of lower energy, perhaps with a gap, may have been missed."]}, "notes": ["VASP strained the relaxed crystal, in optB88-vdW."], "values": {"bulk_modulus_in_GPa": 57, "shear_modulus_in_GPa": 41, "Young's_modulus_in_GPa": 99}, "structure": {"cell": {"a": 5.831}, "sites": [["Eu", "4a", 0, 0, 0], ["S", "4b", 0.5, 0.5, 0.5]], "relaxed_in": "optB88-vdW", "starting_structure": "a measured one from the Crystallography Open Database"}, "notes_on_the_results": {"notes": ["Elastic constants in GPa (atoms relaxed under strains of about 2%): C₁₁ = 150, C₁₂ = 10.5, C₄₄ = 28.4.", "A polycrystal, by Hill's mean: bulk modulus 56.8 GPa, shear modulus 41.1 GPa, Young's modulus 99.3 GPa, Poisson's ratio 0.21."]}, "run_times": {"this_calculation": ["The learned potential PET-OMat, finite-difference Hessian to precondition DFT's relaxation, 3 runs (2 atoms): 1 s each on 4 vCPUs (AMD EPYC), summing to 3 s.", "VASP, optB88-vdW relaxation in a fixed cell for the elastic constants, 3 runs (2 atoms, 20×20×20 k-mesh, spin-polarised, 1 step): 94 s to 6.3 min each on 16 vCPUs (AMD EPYC), summing to 12 min.", "Together these used 3.3 vCPU-hours."]}}